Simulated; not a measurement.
{"formula": "Ni12ZnSb3", "space_group": "P4/mmm", "property": "relaxed structure and formation energy", "method": {"name": "r²SCAN", "program": "dft", "known_error": "On magnetic metals in our tests, it missed measured formation enthalpies by 0.08 eV per atom and volumes by 2% on average. Its competing phases and elements may have used any of our builds. Put on one zero, their energies agreed within 0.13 meV per atom in nine of ten, but about one magnetic run in fifty ended in another state."}, "notes": ["A learned potential took the relaxation's first steps, and DFT finished it. No distortion of lower symmetry was looked for, except any that an order of spins or orbitals brings, so the crystal may be unstable against one.", "The values with spin–orbit coupling rest on a further run, with no atom moved and the spins started along c. All the others leave it out.", "The hull is built from a list of measured and predicted phases of these elements, in the same method. Most of those were relaxed by a learned potential and then loosely by DFT, which in a few left the potential's cell as it was.", "In our tests the cohesive energies of 22 transition metals missed by 0.4 eV per atom on average, and a compound carries its elements' errors in proportion.", "The states at the Fermi level are averaged over about 0.1 eV.", "A label such as Ni1 counts that element's sites, in the structure's order.", "The formation energy is relative to ferromagnetic fcc Ni, hcp Zn and rhombohedral Sb.", "Our list of phases has no other structure of this formula, so none was compared.", "r²SCAN can give a metal moments that are too large, or that the real one lacks, and can choose the wrong order."], "caution": "Some of these results are doubtful; see the notes after them.", "values": {"formation_energy_eV_per_atom": -0.107, "energy_above_hull_meV_per_atom": 20, "cohesive_energy_eV_per_atom": 4.17, "band_gap_eV": 0.0, "states_at_fermi_level_per_eV_per_atom": 0.63, "unenhanced_sommerfeld_coefficient_mJ_per_K2_per_mol_of_atoms": 1.49, "density_g_per_cm3": 9.68, "volume_Å3_per_atom": 12.17, "magnetic_order": "ferromagnetic", "kind_of_order_is_decided_in_this_method": false, "net_moment_μB_per_formula_unit": 0.92, "formation_energy_with_spin_orbit_eV_per_atom": -0.105, "band_gap_with_spin_orbit_eV": 0.0, "states_at_fermi_level_with_spin_orbit_per_eV_per_atom": 0.63, "dimensions_of_bonding": 3, "is_polar": false, "nearest_neighbours_Å": {"Ni–Ni": 2.49, "Ni–Zn": 2.49, "Ni–Sb": 2.57}, "neighbours": {"Ni1": "8 Ni at 2.49 Å and 4 Zn at 2.60 Å [cuboctahedron]", "Ni2, Ni3 and Ni5": "4 Sb at 2.60 to 2.64 Å and 8 Ni at 2.57 to 2.64 Å [cuboctahedron]", "Ni4": "8 Ni (2 at 2.49, 4 at 2.60 and 2 at 2.64 Å), 2 Zn at 2.49 Å and 2 Sb at 2.57 Å [cuboctahedron]", "Zn": "12 Ni (8 at 2.49 and 4 at 2.60 Å) [cuboctahedron]", "Sb1 and Sb2": "12 Ni at 2.57 to 2.64 Å [cuboctahedron]"}, "shortest_distances_of_other_pairs_Å": {"Zn–Sb": 3.48, "Zn–Zn": 3.67, "Sb–Sb": 3.67}, "lowest_mixture_of_other_formulas": [{"formula": "Ni", "share_of_atoms": 0.5}, {"formula": "NiSb", "space_group": "P6_3/mmc", "share_of_atoms": 0.375, "formation_energy_eV_per_atom": -0.255, "structure_is_from": "the Materials Project"}, {"formula": "NiZn", "space_group": "P4/mmm", "share_of_atoms": 0.125, "formation_energy_eV_per_atom": -0.254, "structure_is_from": "the Materials Project"}], "energy_above_that_mixture_meV_per_atom": 20}, "structure": {"cell": {"a": 3.672, "c": 14.434}, "sites": [["Ni", "1a", 0, 0, 0], ["Ni", "1b", 0, 0, 0.5], ["Ni", "2g", 0, 0, 0.2479], ["Ni", "4i", 0, 0.5, 0.1165], ["Ni", "4i", 0, 0.5, 0.3724], ["Zn", "1c", 0.5, 0.5, 0], ["Sb", "1d", 0.5, 0.5, 0.5], ["Sb", "2h", 0.5, 0.5, 0.2408]], "relaxed_in": "r²SCAN", "before_relaxation": {"source": "a calculated one from the Alexandria database", "space_group": "P4/mmm", "cell": {"a": 3.712, "c": 14.618}, "sites": [["Ni", "1a", 0, 0, 0], ["Ni", "1b", 0, 0, 0.5], ["Ni", "2g", 0, 0, 0.2485], ["Ni", "4i", 0, 0.5, 0.1173], ["Ni", "4i", 0, 0.5, 0.3725], ["Zn", "1c", 0.5, 0.5, 0], ["Sb", "1d", 0.5, 0.5, 0.5], ["Sb", "2h", 0.5, 0.5, 0.2402]]}}, "notes_on_the_results": {"notes": ["The relaxed crystal is itself among the listed phases, one from Alexandria.", "The magnetic order is undecided, since the lowest states are too close to rank with confidence."]}, "run_times": {"relaxation_and_ground_state": ["The learned potential PET-OMat, first guess at the structure, which DFT may not use (16 atoms): 10 s on 4 vCPUs (AMD EPYC).", "r²SCAN single point, 8 runs (16 atoms): from 22 s (196 k-points, light settings) to 98 s (196 k-points, spin-polarised, light settings) on 4 vCPUs (Intel Xeon), summing to 7.6 min.", "r²SCAN single point, 12 runs (spin-polarised): from 8 s (16 atoms, 196 k-points, light settings) to 3.3 min (32 atoms, 784 k-points) on 16 vCPUs, summing to 14 min.", "r²SCAN relaxation, 2 runs (spin-polarised): 27 s (16 atoms, 196 k-points, 5 steps) and 2.1 min (32 atoms, 96 k-points, 4 steps) on 16 vCPUs (Intel Xeon).", "r²SCAN single point, 2 runs (32 atoms, 100 k-points, spin-polarised, light settings): 2.8 to 3.2 min each on 16 vCPUs (Intel Xeon).", "r²SCAN single point with band energies (16 atoms, 1,568 k-points, bands at 130 k-points, spin-polarised): 1.8 min on 16 vCPUs (Intel Xeon).", "r²SCAN single point with density of states (16 atoms, 98 k-points, 784-point k-mesh for the density of states, spin-polarised): 35 s on 16 vCPUs (Intel Xeon).", "r²SCAN+SOC single point with density of states (16 atoms, 98 k-points, 784-point k-mesh for the density of states): 78 s on 16 vCPUs (Intel Xeon).", "Together these used 7.6 vCPU-hours."]}}